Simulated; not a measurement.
{"formula": "Fr2TlLaCl6", "space_group": "Fm-3m", "property": "relaxed structure and formation energy", "method": {"name": "r²SCAN+rVV10", "program": "our DFT code", "known_error": "On compounds with a large volume per atom in our tests, it missed measured formation enthalpies by 0.06 eV per atom and volumes by 1.7% on average."}, "notes": ["A learned potential took the relaxation's first steps, and DFT finished it. No distortion of lower symmetry was looked for, except any that an order of spins or orbitals brings, so the crystal may be unstable against one.", "The values with spin–orbit coupling rest on a further run, with no atom moved. All the others leave it out. In our tests on six compounds, our DFT code and VASP differed by 0.01 eV per atom on average in the coupling's effect on the formation energy.", "The hull is built from a list of measured and predicted phases of these elements, in the same method. Most of those were relaxed by a learned potential and then loosely by DFT, which in a few left the potential's cell as it was.", "Our list of phases has no other structure of this formula, so none was compared.", "Nearly all the compounds of Fr from which the hull is built are copies of like elements' compounds, so a missing competing phase is likelier than usual.", "Francium has no stable isotope, so this crystal is radioactive.", "Without spin–orbit coupling, the gap in r²SCAN+rVV10 of a halide of Tl or Pb is typically about 10% too narrow.", "With spin–orbit coupling a gap in r²SCAN+rVV10 is usually too narrow, so it needn't be nearer the real one than the gap without."], "structure": {"cell": {"a": 11.544}, "sites": [["Fr", "8c", 0.25, 0.25, 0.25], ["Tl", "4a", 0, 0, 0], ["La", "4b", 0.5, 0.5, 0.5], ["Cl", "24e", 0.2613, 0, 0]], "relaxed_in": "r²SCAN+rVV10", "before_relaxation": {"source": "a guess, made by putting other elements into a known structure and scaling its cell", "space_group": "Fm-3m", "cell": {"a": 11.734}, "sites": [["Fr", "8c", 0.25, 0.25, 0.25], ["Tl", "4a", 0, 0, 0], ["La", "4b", 0.5, 0.5, 0.5], ["Cl", "24e", 0.2699, 0, 0]]}}, "values": {"formation_energy_eV_per_atom": -2.267, "energy_above_hull_meV_per_atom": 58, "band_gap_eV": 4.13, "gap_is_direct": false, "least_direct_gap_eV": 4.15, "density_g_per_cm3": 4.33, "volume_Å3_per_atom": 38.46, "magnetic_order": "none", "formation_energy_with_spin_orbit_eV_per_atom": -2.248, "band_gap_with_spin_orbit_eV": 4.02, "least_direct_gap_with_spin_orbit_eV": 4.08, "dimensions_of_bonding": 3, "is_polar": false, "nearest_neighbours_Å": {"La–Cl": 2.76, "Tl–Cl": 3.02, "Fr–Cl": 4.08}, "neighbours": {"Fr": "12 Cl at 4.08 Å [FrCl₁₂ cuboctahedron]", "Tl": "6 Cl at 3.02 Å [TlCl₆ octahedron]", "La": "6 Cl at 2.76 Å [LaCl₆ octahedron]", "Cl": "1 La at 2.76 Å, 1 Tl at 3.02 Å and 4 Fr at 4.08 Å"}, "lowest_mixture_of_other_formulas": [{"formula": "Fr2LaCl5", "space_group": "Pnma", "share_of_atoms": 0.8, "formation_energy_eV_per_atom": -2.603, "structure_is_by_analogy": true}, {"formula": "TlCl", "space_group": "Pm-3m", "share_of_atoms": 0.2, "formation_energy_eV_per_atom": -1.214, "structure_is_from": "the Materials Project"}], "energy_above_that_mixture_meV_per_atom": 58}, "notes_on_the_results": {"notes": ["Through its 6 Cl, Tl shares corners with 6 La. Through its 6 Cl, La shares corners with 6 Tl. That count leaves out Fr.", "The formation energy is relative to bcc Fr (a calculated form, as the solid has never been made), hcp Tl, double hcp La and Cl₂ molecules.", "No moments survive from a start with parallel spins.", "The band gap is indirect, from L to Γ. The least direct gap lies at L."]}, "run_times": {"relaxation_and_ground_state": ["The learned potential PET-MAD, first guess at the structure, which DFT may not use (10 atoms): 11 s on 4 vCPUs (AMD EPYC).", "Our DFT code, r²SCAN+rVV10 single point, 2 runs (10 atoms): 29 s (16 k-points) and 52 s (3×3×3 k-mesh, spin-polarised) on 4 vCPUs (Intel Xeon).", "Our DFT code, r²SCAN+rVV10 relaxation (10 atoms, 3×3×3 k-mesh, 6 steps): 2.1 min on 4 vCPUs (Intel Xeon).", "Our DFT code, r²SCAN+rVV10 relaxation (10 atoms, 5×5×5 k-mesh, 2 steps): 22 s on 16 vCPUs (Intel Xeon).", "Our DFT code, r²SCAN+rVV10 single point with band energies, 2 runs (10 atoms, 3×3×3 k-mesh): 26 s (bands at 13 k-points) and 41 s (bands at 22 k-points) on 4 vCPUs (Intel Xeon).", "Our DFT code, r²SCAN+rVV10+SOC single point with band energies, 2 runs (10 atoms, 16 k-points): 67 s (bands at 9 k-points) and 1.9 min (with a search for the band edges over many further k-points) on 16 vCPUs (Intel Xeon).", "Together these used 74 vCPU-minutes."]}}